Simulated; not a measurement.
{"material": "amorphous Ni₆₀Nb₄₀", "nominal_atomic_percent": {"Nb": 40, "Ni": 60}, "how_its_cells_were_made": "The learned potential PET-MAD-S 1.6 cooled 6 melts of about 100 atoms (starting temperature 1800 to 2200 K) at 14 to 18 K/ps, with its pressure corrected to DFT's, to 45% of their starting temperature, and then to 300 K in a few ps. VASP, in r²SCAN at one k-point, without spin, then relaxed each glass's atoms and volume at 0 K. So fast a quench leaves more disorder than a real glass has, and the composition may really crystallise or unmix.", "cell": "Number 1 of 6. One cell's values scatter about the glass's.", "atoms_in_the_cell": {"Nb": 40, "Ni": 60}, "structure": {"method": "A learned potential's quench, relaxed in r²SCAN by VASP.", "cubic_cell_side_angstrom": 11.053, "positions_angstrom": {"Nb": [[3.39, 9.21, 1.23], [7.47, 6.12, 0.95], [2.16, 2.56, 2.65], [4.51, 0.95, 6.04], [8.0, 3.18, 10.95], [9.51, 8.66, 6.93], [0.22, 6.76, 3.41], [5.82, 10.64, 1.75], [0.58, 0.04, 7.07], [7.2, 9.91, 5.29], [3.8, 5.38, 5.44], [1.26, 4.73, 9.66], [5.59, 7.78, 10.59], [3.79, 3.55, 0.36], [8.71, 10.67, 2.76], [6.17, 5.99, 3.56], [2.75, 6.8, 10.51], [8.68, 0.41, 7.4], [4.52, 6.55, 8.15], [10.08, 9.84, 0.26], [1.63, 8.34, 7.93], [10.06, 1.74, 1.08], [1.01, 11.0, 1.74], [3.24, 0.56, 0.08], [4.4, 9.34, 7.2], [3.27, 6.83, 2.83], [8.91, 7.61, 9.83], [2.43, 3.08, 7.15], [10.37, 5.37, 0.66], [6.91, 8.27, 7.67], [4.68, 9.13, 4.13], [8.27, 4.35, 5.59], [6.8, 4.04, 8.26], [5.68, 10.51, 10.0], [6.05, 3.14, 4.27], [4.78, 1.93, 8.85], [10.64, 4.47, 7.22], [10.62, 1.74, 3.85], [3.28, 0.22, 3.42], [8.58, 3.88, 2.7]], "Ni": [[4.89, 3.49, 6.72], [10.63, 9.67, 8.9], [2.09, 8.86, 3.56], [4.71, 2.03, 2.34], [0.23, 7.44, 10.33], [1.16, 5.93, 5.71], [0.29, 2.14, 8.18], [9.97, 6.56, 5.69], [8.09, 9.95, 9.39], [4.09, 4.41, 2.89], [6.25, 10.96, 7.61], [3.56, 2.91, 4.7], [8.92, 2.86, 8.19], [7.43, 8.42, 3.16], [5.77, 1.86, 0.2], [10.76, 6.75, 8.11], [1.07, 3.41, 5.24], [10.44, 3.13, 10.07], [8.18, 1.62, 4.59], [0.12, 3.93, 2.4], [5.81, 4.49, 10.41], [2.83, 0.09, 8.34], [1.56, 9.5, 10.42], [4.66, 5.89, 1.02], [7.9, 0.38, 0.3], [1.19, 7.88, 1.35], [0.78, 0.68, 10.1], [3.68, 9.04, 9.5], [2.21, 5.89, 7.77], [2.9, 7.69, 5.69], [0.75, 10.64, 4.32], [9.55, 7.62, 1.45], [7.29, 1.77, 2.23], [0.55, 8.53, 5.48], [2.56, 10.1, 5.83], [6.9, 2.06, 6.66], [9.57, 0.9, 9.66], [6.23, 5.49, 6.31], [5.35, 7.52, 5.7], [1.94, 1.3, 5.32], [8.77, 6.28, 3.41], [3.77, 4.34, 8.93], [7.68, 7.2, 5.36], [1.27, 2.74, 0.42], [6.17, 3.96, 1.72], [8.42, 6.11, 7.46], [10.82, 9.19, 2.79], [1.99, 5.12, 1.32], [9.37, 8.55, 4.4], [9.68, 10.78, 5.27], [2.37, 2.33, 9.46], [10.35, 4.57, 4.45], [9.18, 5.08, 9.5], [10.04, 2.21, 6.13], [7.2, 1.47, 9.23], [6.01, 0.58, 4.0], [5.56, 7.95, 1.96], [1.91, 4.92, 3.74], [7.56, 8.98, 0.71], [6.97, 6.25, 9.32]]}}, "density": {"method": "The volume that VASP's r²SCAN gave after the learned potential's quench.", "known_error": "Against 31 measured amorphous metals it was 3% high on average, and its root-mean-square error in a change was 9%.", "g_per_cm3": 8.9}, "resistivity": {"method": "Calculated by the Kubo–Greenwood formula, in r²SCAN without spin, by our plane-wave PAW DFT code, at 500 eV on a shifted 3×3×3 mesh. The formula's delta function is broadened to a half-width of 0.1 eV at 1/e of its height. The conductivity is averaged over the axes. The structure is VASP's relaxed one, with no thermal motion, so the temperature enters only by the Fermi function. Spin–orbit coupling, localisation beyond the cell, and a real sample's impurities, voids and surfaces are left out.", "known_error": "It narrowly missed our bar on 93 measured amorphous metals with under 40% of Mn, Fe and Co. It was about 10% low on average, and the root-mean-square error of the logarithm was 26% (32% among films), against 53% for one constant. By a split made afterwards, the 71 that are based on transition metals give 21% against 28%, with 83% of clearly different pairs in the right order, where our bar is 85%. All ten that measure over 300 µΩ cm came out at 0.4 to 0.7 of that. Only one of the 93 held nitrogen, and none was a boride or phosphide of an early transition metal.", "at_300_k_microohm_cm": 131.0, "at_other_broadenings_microohm_cm": {"0.05 eV": 129.0, "0.2 eV": 132.0, "0.4 eV": 130.0}, "notes_on_the_results": {"cautions": ["Among the checked alloys that were calculated at 100 to 200 µΩ cm, one constant did as well as this method (22%), so a small difference from another such alloy may not be real."]}}, "density_of_states": {"method": "Our sums over the same levels, in r²SCAN without spin, by our plane-wave PAW DFT code, each broadened by exp(−x²/s²) with s = 0.15 eV, and counting both spins.", "known_error": "It wasn't checked against measurements. A measured Sommerfeld coefficient is larger than the bare one, by the electrons' coupling to vibrations and spins.", "at_the_fermi_level_per_ev_and_atom": 0.9}, "run_times": ["r²SCAN ground state and Kubo–Greenwood sums in our DFT code (100 atoms): 317 s on 16 vCPUs (AMD EPYC)."]}